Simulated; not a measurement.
{"formula": "Cr3GeN", "space_group": "P-42_1m", "property": "surface energy and work function", "of": {"face": "(0 0 1)", "terminations": ["Ge, with 2 Cr at 0.20 Å beneath it as cut", "2 Cr, with 2 N at 0.27 Å beneath it as cut"]}, "method": {"name": "r²SCAN on a slab", "program": "our DFT code", "known_error": "In our r²SCAN tests on four faces of Fe and Ni, work functions were 0.25 to 1.0 eV too low, and Fe's mean surface energy matched measurement; other magnets' are untested."}, "notes": ["The slab was started in the crystal's magnetic order, and no other was tried at the face.", "The surface stress is rough: in our test on one face of a metal, it went from 0.8 to 1.9 N/m with the mesh and the thickness.", "The moments are sizes, for each element's outermost atoms, however deep those lie. Each is within a sphere whose radius is about 0.4 of its atom's shortest bond, so a change in that bond at the face changes the value by that alone.", "The cut breaks 25.7 Cr–Cr (2.65 to 3.03 Å), 19.2 Cr–Ge (2.58 to 2.74 Å) and 6.4 Cr–N (2.02 Å) bonds per nm², for the two new faces together.", "The slab's two sides differ, so its energy and stress are their means, and any pair of numbers is in the order of the terminations.", "The slab is bare and stoichiometric. A learned potential (PET-OMat) chose its cut and starting positions, from which r²SCAN relaxed it, with its middle held. A reconstruction may have been missed, and no other thickness was tried.", "The remaining notes are on the crystal's structure and ground state.", "A real form can lie above another if it is made at high pressure or temperature. DFT can also misrank two forms, as r²SCAN puts rutile above anatase, and hcp Co above bcc.", "r²SCAN can give a metal moments that are too large, or that the real one lacks, and can choose the wrong order.", "r²SCAN's large moments on Cr made several metals' volumes over 5% too large in our tests.", "r²SCAN puts the magnetic metals Cr, Fe and Co too low in energy beside many of their compounds, so this crystal's energy above the hull may be too high."], "caution": "The crystal's structure or ground state is in some doubt; see the notes after the results.", "values": {"mean_surface_energy_J_per_m2": 1.43, "work_function_eV": [4.03, 4.25], "mean_tensile_surface_stress_averaged_over_directions_N_per_m": 2.0, "outer_atoms_move_out_from_slab_middle_A": [{"Ge": -0.22}, {"Cr": -0.28}], "moment_within_spheres_of_topmost_atoms_μB": [{"Cr": 2.87}, {"Cr": 2.6}], "their_moment_within_spheres_in_the_crystal_μB": [{"Cr": 2.51}, {"Cr": 2.4}]}, "structure": {"cell": {"a": 5.583, "c": 4.032}, "sites": [["Cr", "2a", 0, 0, 0], ["Cr", "4e", 0.2135, 0.7135, 0.4344], ["Ge", "2c", 0, 0.5, 0.9504], ["N", "2b", 0, 0, 0.5]], "relaxed_in": "r²SCAN", "starting_structure": "a measured one from the Crystallography Open Database", "slab": {"atoms": 40, "thickness_A": 16.1, "surface_cell": {"a": 5.58, "b": 5.58, "gamma": 90.0}}}, "ground_state": {"method": "r²SCAN", "program": "our DFT code", "energy_above_hull_meV_per_atom": 33, "magnetic_order": "antiferromagnetic"}, "repeats": [{"of": "a slab", "report": ["VASP repeated this slab, with its atoms where our DFT code left them. Its figures, with our DFT code's in brackets, are: surface energy 1.43 J/m² (1.43 J/m²); surface stress 2.0 N/m (2.0 N/m); work function 4.04 and 4.25 eV (4.03 and 4.25 eV).", "Its runs were for 2 slabs together."]}], "notes_on_the_results": {"notes": ["The remaining notes are on the crystal's structure and ground state.", "Its volume ends 8% larger than in the measured structure from which it began, which is beyond the usual error.", "Another structure of this formula, one built by analogy with a form of V₃GeN, in space group Cmcm, lies 17 meV per atom below the crystal."]}, "run_times": {"this_property": ["The learned potential PET-OMat, first guess at the structure, which DFT may not use (20 atoms): 7 s on 4 vCPUs (Intel Xeon).", "The learned potential PET-OMat, screening and relaxations of candidate slabs, 4 runs: from 54 s (at most 96 atoms, 1 face) to 2.8 min (at most 96 atoms, 7 faces) on 16 vCPUs (AMD EPYC), summing to 7.6 min.", "Our DFT code, r²SCAN relaxation in a fixed cell, 3 runs (spin-polarised, cell with vacuum): from 88 s (40 atoms, 49 k-points, 8 steps) to 3.9 min (60 atoms, 25 k-points, 7 steps) on 16 vCPUs, summing to 7.0 min.", "Our DFT code, r²SCAN single point, 6 runs (spin-polarised): from 38 s (20 atoms, 840 k-points) to 3.8 min (60 atoms, 49 k-points, cell with vacuum) on 16 vCPUs, summing to 11 min.", "Together these used 6.9 vCPU-hours.", "These runs were for 3 cuts of its faces together."]}}